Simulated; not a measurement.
{"formula": "DyCdInCl6", "space_group": "P-31c", "property": "electric field gradients and quadrupole couplings", "method": {"name": "r²SCAN+rVV10", "program": "our DFT code", "known_error": "In our tests on 74 crystals, 83 quadrupole couplings of various elements lay typically 10% from the measured ones, and within 25% four times in five, though small ones can be far off."}, "notes": ["The gradients are for atoms at rest. Vzz is the tensor's principal value of largest size. A coupling is the size of eQVzz/h, for the isotope's tabulated quadrupole moment Q (Stone, IAEA, INDC(NDS)-0833, 2021).", "Spin–orbit coupling is left out, which can move the gradients at and beside In. In our tests it moved some heavy elements' by next to nothing, and Bi's in Bi₂Se₃ by over half.", "Any hyperfine field from the 4f moments of Dy is left out.", "The remaining notes are on the crystal's structure and ground state.", "Dy is calculated as trivalent, with its 4f electrons held in the core, so their moment and levels are left out. Its PAW file is pslibrary's, regenerated with an added f projector that was set by agreement with VASP.", "The gap in r²SCAN+rVV10 is usually too narrow, but the 4f levels that are left out, above all Pr's and Tb's, can really lie inside a wide gap, and make the real one narrower still."], "structure": {"cell": {"a": 6.857, "c": 13.228}, "sites": [["Dy", "2c", "1/3", "2/3", 0.25], ["Cd", "2d", "2/3", "1/3", 0.25], ["In", "2b", 0, 0, 0], ["Cl", "12i", -0.0007, 0.3745, 0.1353]], "relaxed_in": "r²SCAN+rVV10", "starting_structure": "a calculated one from the Alexandria database"}, "values": {"sites": {"Dy": {"Vzz_1e21_V_per_m2": null}, "Cd": {"Vzz_1e21_V_per_m2": -0.141, "asymmetry": 0.0}, "In": {"Vzz_1e21_V_per_m2": -0.24, "asymmetry": 0.0, "isotope": "115In", "quadrupole_coupling_size_MHz": 4.52, "highest_NQR_line_MHz": 0.753}, "Cl": {"Vzz_1e21_V_per_m2": -5.51, "asymmetry": 0.65, "Vzz_axis": "at 86° to its shortest bond (to Cd)", "isotope": "35Cl", "quadrupole_coupling_size_MHz": 10.9, "highest_NQR_line_MHz": 5.82}}}, "ground_state": {"method": "r²SCAN+rVV10", "program": "our DFT code", "energy_above_hull_meV_per_atom": 40, "magnetic_order_without_4f_moments": "none"}, "notes_on_the_results": {"notes": ["In 10²¹ V/m², Vzz comes out as +0.11 (asymmetry 0.00) at Dy. That isn't given as a value, since the 4f electrons are frozen as a round shell, which leaves out their own gradient.", "By Löwdin's projections, Cl's p orbital along the axis of Vzz holds 1.90 electrons, and the two across it 1.81 each on average. These counts move charge from anions to cations, so they compare only between sites with like neighbours, and to about 0.03 electron. In our tests an imbalance of under 0.2 electron followed the gradient poorly."]}, "run_times": {"this_property": ["Our DFT code, r²SCAN+rVV10 single point with electric field gradients (18 atoms, 75 k-points): 40 s on 4 vCPUs (Intel Xeon).", "Our DFT code, r²SCAN+rVV10 single point (18 atoms, 75 k-points): 50 s on 4 vCPUs (Intel Xeon).", "Together these used 6.0 vCPU-minutes."]}}